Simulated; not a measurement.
{"formula": "Gd2O2(CO3)", "space_group": "Cmcm", "property": "magnetic ordering temperature, exchange couplings and magnons", "method": {"name": "r²SCAN fit to collinear orders' energies, with a classical Monte Carlo", "program": "The DFT code and UppASD 6.0.2", "known_error": "Our tests had too few crystals with such spins to give its error."}, "notes": ["These values belong to the calculated collinear order, which may well not be the real one, and another order would have others.", "The couplings are from the energies of collinear orders, with the relaxed crystal held. 13 runs were made, in cells of up to 32 atoms. The k-meshes have 24 to 48 points.", "The model leaves out anisotropy, which can hold a collinear order against a small gain.", "The Curie–Weiss temperature is much rougher than an ordering temperature, and can have the wrong sign where couplings compete.", "A coupling's neighbours are the number of such pairs that an atom of its first site has, on average.", "With the same couplings, quantum spins S would have mean-field and Curie–Weiss temperatures (S + 1)/S times as large as these classical ones.", "The model leaves out the spins' dipolar energy, which matters where they order at a few kelvin.", "The remaining notes are on the crystal's structure and ground state.", "The gap in r²SCAN is typically 20 to 30% too narrow, by our tests.", "r²SCAN can choose the wrong magnetic order, or give one to a crystal that really has none."], "caution": "Some of these results are doubtful; see the notes after them.", "values": {"neel_temperature_K": null, "mean_field_temperature_K": null, "curie_weiss_temperature_K": -15, "model_keeps_the_order": false, "magnon_bandwidth_meV": null, "mean_spins_with_what_they_induce_μB": {"Gd": 7.0}, "chief_couplings": [{"pair": "Gd–Gd", "distance_Å": 3.65, "neighbours": 2, "spins": "opposed", "J_meV": -0.94}, {"pair": "Gd–Gd", "distance_Å": 3.67, "neighbours": 1, "spins": "opposed", "J_meV": -0.83}, {"pair": "Gd–Gd", "distance_Å": 3.83, "neighbours": 2, "spins": "parallel", "J_meV": -0.27}, {"pair": "Gd–Gd", "distance_Å": 3.95, "neighbours": 4, "spins": "parallel", "J_meV": -0.13}, {"pair": "Gd–Gd", "distance_Å": 4.78, "neighbours": 1, "spins": "opposed", "J_meV": -0.17}, {"pair": "Gd–Gd", "distance_Å": 5.3, "neighbours": 2, "spins": "opposed", "J_meV": -0.02}]}, "structure": {"cell": {"a": 3.826, "b": 6.915, "c": 15.305}, "sites": [["Gd", "8f", 0, 0.1651, 0.0939], ["C", "4c", 0, 0.428, 0.25], ["O", "4c", 0, 0.2444, 0.25], ["O", "8f", 0, 0.1638, 0.5574], ["O", "8f", 0, 0.4843, 0.6757]], "relaxed_in": "r²SCAN", "starting_structure": "a calculated one, made by putting other elements into a structure from the Materials Project or the Crystallography Open Database and relaxing it with the learned potential PET-OMat"}, "ground_state": {"method": "r²SCAN", "program": "dft", "energy_above_hull_meV_per_atom": 0, "magnetic_order": "antiferromagnetic"}, "notes_on_the_results": {"notes": ["They are fitted to E = −Σ J e·e over pairs of unit vectors, so a positive J favours parallel spins. There are 7 couplings, out to 6.1 Å, which take in those of longer bonds. Of the couplings, 1 is too small to tell from none, and taken as none. The fit has no separate term for one bond within that reach, at 5.45 Å, so its coupling is either missing or taken in by others. The fit misses the energies by 0.01 meV per spin, where those energies span 2.9 meV per spin.", "All of one atom's couplings add up to: Gd +1.86 meV. In such a sum each counts as positive where it favours this order. In the model, parallel spins lie 2.9 meV per spin above this order, with the structure held.", "Cooled in UppASD, the model ends in a spiral or canted state, 0.05 meV per spin below this order. That gain is 5.4% of the cooled state's energy. In that state the Gd–Gd pairs at 3.65 Å that are opposed in this order have a mean cosine of −0.67, and the Gd–Gd pairs at 3.83 Å that are parallel in this order have a mean cosine of −0.10.", "In a classical Monte Carlo (UppASD) the cooled state orders at 2.3 K, against 7.6 K in mean field. Since that state isn't the collinear order that was calculated, neither of its temperatures is given as a value."]}, "run_times": {"this_property": ["r²SCAN single point, 8 runs (spin-polarised): from 24 s (16 atoms, 48 k-points) to 58 s (32 atoms, 24 k-points) on 4 vCPUs, summing to 5.3 min.", "r²SCAN single point, 5 runs (32 atoms, 24 k-points, spin-polarised): 10 to 23 s each on 16 vCPUs (Intel Xeon), summing to 85 s.", "UppASD, classical Heisenberg Monte Carlo temperature scan with the model's ground state (4 spins and 24 couplings per cell, supercells of some thousands of spins): 28 s on 16 vCPUs (AMD EPYC).", "Together these used 51 vCPU-minutes."]}}